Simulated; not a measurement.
{"formula": "CuNb2O6", "space_group": "P2_1/c", "property": "surface energy and band edges", "of": {"face": "(0 1 0)", "termination": "half a plane of Cu, with O at 1.08 Å, O at 1.36 Å, Nb at 2.25 Å, O at 3.46 Å, O at 3.59 Å, Nb at 4.80 Å, O at 5.69 Å, O at 5.97 Å, Cu at 7.08 Å and O at 8.19 Å beneath it as cut"}, "method": {"name": "r²SCAN on a slab, with HSE06 for the band edges that are marked so", "program": "dft", "known_error": "Magnets with a gap are untested, and on ten faces of other crystals ionisation energies were on average 0.8 eV too low in r²SCAN and 0.4 eV off in HSE06, and up to 1.7 and 1.1 too low."}, "notes": ["The slab was started in the crystal's magnetic order, and no other was tried at the face.", "The band edges are the crystal's own, and leave out the face's states in the gap.", "The moments are sizes, for each element's outermost atoms, however deep those lie. Each is within a sphere whose radius is about 0.4 of its atom's shortest bond, so a change in that bond at the face changes the value by that alone.", "The cut leaves half of one plane on each side, and a face that ends in a whole plane can have very different values.", "The cut breaks 20.8 Cu–O (1.92 to 2.40 Å) bonds per nm², for the two new faces together.", "The slab's atoms weren't shaken in DFT, so any distortion that orders the orbitals at the face may have been missed. In our tests with a U on six faces whose ions have a choice of orbitals, shaking lowered two surface energies, by 12 and 23%.", "The slab is bare and stoichiometric. A learned potential (PET-OMat) chose its cut and starting positions, from which r²SCAN relaxed it, with its middle held. A reconstruction may have been missed.", "The remaining notes are on the crystal's structure and ground state.", "r²SCAN can choose the wrong magnetic order, or give one to a crystal that really has none."], "caution": "The crystal's structure or ground state is in some doubt; see the notes after the results.", "structure": {"cell": {"a": 4.999, "b": 14.221, "c": 5.786, "beta": 92.35}, "sites": [["Cu", "4e", 0.2497, 0.0023, 0.1537], ["Nb", "4e", 0.2372, 0.6584, 0.2084], ["Nb", "4e", 0.2707, 0.1623, 0.6517], ["O", "4e", 0.0511, 0.5987, 0.9321], ["O", "4e", 0.073, 0.5773, 0.4068], ["O", "4e", 0.0978, 0.246, 0.3452], ["O", "4e", 0.4012, 0.7449, 0.9133], ["O", "4e", 0.4443, 0.0789, 0.8397], ["O", "4e", 0.4363, 0.0967, 0.3562]], "relaxed_in": "r²SCAN", "starting_structure": "a measured one from the Crystallography Open Database", "slab": {"atoms": 144, "thickness_A": 28.4, "surface_cell": {"a": 5.79, "b": 10.0, "gamma": 92.3}}}, "values": {"surface_energy_J_per_m2": 1.02, "ionisation_energy_eV": 6.46, "electron_affinity_eV": 5.2, "ionisation_energy_hse06_eV": 7.64, "electron_affinity_hse06_eV": 3.97, "gap_at_face_eV": 0.51, "empty_surface_states_below_conduction_bottom_eV": 0.76, "tensile_surface_stress_averaged_over_directions_N_per_m": -2.7, "outer_atoms_move_out_from_slab_middle_A": {"Cu": -0.74}, "moment_within_spheres_of_topmost_atoms_μB": {"Cu": 0.61}, "their_moment_within_spheres_in_the_crystal_μB": {"Cu": 0.69}}, "ground_state": {"method": "r²SCAN", "program": "dft", "energy_above_hull_meV_per_atom": 2, "magnetic_order": "antiferromagnetic"}, "notes_on_the_results": {"notes": ["Relaxing forms new Cu–O bonds of 1.81 Å in place of severed ones.", "Another cut of this face gives 0.86 J/m².", "The remaining notes are on the crystal's structure and ground state.", "Without a U, the gap in r²SCAN of a compound with moments on an open d shell can be several times too narrow."]}, "run_times": {"this_property": ["The learned potential PET-OMat, first guess at the structure, which DFT may not use (72 atoms): 15 s on 4 vCPUs (AMD EPYC).", "The learned potential PET-OMat, screening and relaxations of candidate slabs, 5 runs: from 9 s (at most 96 atoms) to 9.9 min (at most 200 atoms, 4 faces) on 16 vCPUs, summing to 23 min.", "r²SCAN relaxation in a fixed cell, 10 runs (spin-polarised, cell with vacuum): from 1.7 min (72 atoms, 6 k-points, 9 steps) to 13 min (216 atoms, 6 k-points, 9 steps) on 16 vCPUs (AMD EPYC), summing to 57 min.", "r²SCAN single point, 19 runs (spin-polarised): from 26 s (72 atoms, 6 k-points, cell with vacuum) to 6.3 min (216 atoms, 6 k-points, cell with vacuum) on 16 vCPUs (AMD EPYC), summing to 44 min.", "r²SCAN single point with band energies, 6 runs (spin-polarised): from 20 s (72 atoms, 12 k-points, bands at 1 k-point) to 12 min (216 atoms, 6 k-points, bands at 14 k-points, cell with vacuum) on 16 vCPUs (AMD EPYC), summing to 44 min.", "HSE06 single point with band energies (72 atoms, 6 k-points, bands at 2 k-points, spin-polarised): 86 s on 32 vCPUs (AMD EPYC).", "HSE06 single point, 3 runs (spin-polarised, cell with vacuum): from 5.8 min (72 atoms, 6 k-points) to 26 min (144 atoms, 4 k-points) on 16 vCPUs (AMD EPYC), summing to 40 min.", "HSE06 single point, 2 runs (144 atoms, 4 k-points, spin-polarised, cell with vacuum): 9.7 to 21 min each on 32 vCPUs.", "Together these used 72 vCPU-hours.", "These runs were for 5 cuts of its faces together."]}}